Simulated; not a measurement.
{"formula": "Ba2GeO2Te2", "space_group": "P2_1/m", "property": "band gap", "method": {"name": "HSE06, without phonons or spin–orbit coupling, but for the values that name the coupling", "program": "dft", "known_error": "In our tests on 150 semiconductors to which it gave 1 to 4 eV, HSE06 missed the measured gap by 0.3 eV on average, and was up to about 1 eV too narrow in ionic ones."}, "notes": ["The change that spin–orbit coupling makes to the gap is from HSE06 made self-consistent with it.", "In our tests on 16 gaps under 4 eV, HSE06 with the coupling was 0.2 eV narrower than measured on average, and it can be 1 eV narrower in an ionic crystal.", "Coordinates of k are in the reciprocal axes of the conventional cell."], "structure": {"cell": {"a": 7.107, "b": 6.452, "c": 8.261, "beta": 106.4}, "sites": [["Ba", "2e", 0.1547, 0.25, 0.0544], ["Ba", "2e", 0.1742, 0.25, 0.54], ["Ge", "2e", 0.7784, 0.25, 0.6922], ["O", "4f", 0.0577, 0.5331, 0.2697], ["Te", "2e", 0.6113, 0.25, 0.3763], ["Te", "2e", 0.6178, 0.25, 0.9305]], "relaxed_in": "r²SCAN+rVV10", "starting_structure": "a calculated one from the Open Quantum Materials Database"}, "values": {"band_gap_eV": 1.66, "gap_type": "indirect, but nearly direct", "valence_top_at": "Γ", "conduction_bottom_at": "zone-boundary point k = (0.5, 0, 0)", "least_direct_gap_eV": 1.69, "least_direct_gap_at": "zone-boundary point k = (0.5, 0, 0)", "band_gap_with_spin_orbit_eV": 1.51, "gap_type_with_spin_orbit": "indirect", "least_direct_gap_with_spin_orbit_eV": 1.6}, "ground_state": {"method": "r²SCAN+rVV10", "program": "dft", "energy_above_hull_meV_per_atom": 82, "band_gap_eV": 1.19, "band_gap_with_spin_orbit_eV": 1.08, "magnetic_order": "none"}, "run_times": {"this_property": ["HSE06 single point with band energies, 2 runs (14 atoms): 11 s (12 k-points, bands at 1 k-point) and 29 s (48 k-points, bands at 3 k-points) on 16 vCPUs (AMD EPYC).", "HSE06+SOC single point with band energies (14 atoms, 12 k-points, bands at 1 k-point): 34 s on 32 vCPUs (AMD EPYC).", "Together these used 29 vCPU-minutes."]}}